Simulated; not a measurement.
{"formula": "KFe(SO4)2·H2O", "space_group": "P2_1/m", "property": "band gap and magnetic moments under pressure", "method": {"name": "r²SCAN+U (U = 2.5 eV on Fe), from cells of slightly less and more volume with the shape and atoms relaxed, at 0 K", "program": "dft", "known_error": "In our tests of r²SCAN on nine mostly stiff crystals without moments, the gap's dE/d ln V was on average 1.0 eV from the measured one and its dE/dP 7 meV per GPa, though a soft crystal's error per GPa can be many times that, and those tests say nothing of a magnet's slopes."}, "notes": ["The remaining notes are on the crystal's structure and ground state.", "In our tests on oxides, the gap in r²SCAN with a U missed measured ones by 0.5 eV on average, and was about as often too wide as too narrow.", "r²SCAN+U can choose the wrong magnetic order, or give one to a crystal that really has none."], "caution": "Some of these results are doubtful; see the notes after them.", "values": {"gap_slope_with_pressure_meV_per_GPa": 26.5, "gap_slope_with_log_volume_eV": -0.7, "least_direct_gap_slope_with_log_volume_eV": -0.71, "log_moment_slope_with_log_volume": 0.0, "hydrostatic_bulk_modulus_GPa": 26.5}, "structure": {"cell": {"a": 7.928, "b": 5.149, "c": 9.082, "beta": 102.76}, "sites": [["K", "2e", 0.0758, 0.25, 0.2151], ["Fe", "2e", 0.5892, 0.25, 0.2255], ["H", "4f", 0.3279, 0.596, 0.5001], ["S", "2e", 0.163, 0.25, 0.6553], ["S", "2e", 0.6567, 0.25, 0.8819], ["O", "2e", 0.2402, 0.25, 0.5226], ["O", "2e", 0.5604, 0.25, 0.0042], ["O", "2e", 0.6096, 0.25, 0.4542], ["O", "2e", 0.8426, 0.25, 0.9362], ["O", "2e", 0.9757, 0.25, 0.6216], ["O", "4f", 0.226, 0.0164, 0.7519], ["O", "4f", 0.3973, 0.5158, 0.2142]], "relaxed_in": "r²SCAN+U (U = 2.5 eV on Fe)", "starting_structure": "a measured one from the Crystallography Open Database"}, "ground_state": {"method": "r²SCAN+U", "program": "dft", "energy_above_hull_meV_per_atom": 0, "band_gap_eV": 2.55, "magnetic_order": "antiferromagnetic"}, "notes_on_the_results": {"notes": ["With 2% less and more volume (steps of 0.02 in ln V), and the shape and atoms relaxed, in the same magnetic order, the pressure changes by +0.59 and −0.47 GPa, which is a bulk modulus of 26.5 GPa. Each 1% of volume changes a by 0.36%, b by 0.06% and c by 0.66%, and the angles too.", "The r²SCAN+U gap changes by +15 meV when squeezed and by −13 meV when stretched, so dE/d ln V is −0.70 eV and dE/dP is 26.5 meV per GPa.", "The gap stays direct, so the least direct gap has nearly the same slope.", "The integral of the spin density's size, which is 0.33 μB per atom, changes by −0.01% when squeezed and by +0.01% when stretched, so d ln m/d ln V is 0.00.", "A slope of under 1 eV in the volume is within the method's error, so even its sign is unsure."]}, "run_times": {"this_property": ["r²SCAN+U relaxation in a fixed cell, 11 runs (60 atoms, 60 k-points, spin-polarised): from 88 s (2 steps) to 3.5 min (7 steps) on 16 vCPUs (AMD EPYC), summing to 28 min.", "r²SCAN+U single point with band energies, 3 runs (60 atoms, 60 k-points, bands at 37 k-points, spin-polarised): 71 s to 1.7 min each on 16 vCPUs (AMD EPYC), summing to 4.5 min.", "Together these used 8.8 vCPU-hours."]}}